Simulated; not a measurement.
{"formula": "Mg2V2O7", "space_group": "P-1", "property": "point defect", "of": {"defect": "O vacancy", "site": ["O", "2i", 0.317, 0.2636, 0.2345]}, "method": {"name": "r²SCAN supercell at one k-point, searched from several starting structures in PBEsol, corrected for its size, and set against HSE06's band edges, with the energies of the states that are stable or nearly so from a larger supercell of 176 atoms", "program": "VASP 6.6.1, with our DFT code for the band edges and the permittivity, and pydefect 0.10.1 for the correction", "known_error": "Seven anion vacancies' levels were 0.6 eV from measured ones on average; formation energies were 0.5 eV off for Schottky and Frenkel pairs, nearly all in halides, and a like calculation of neutral oxygen vacancies was 0.8 eV off; those tests had no larger supercell."}, "notes": ["An element's sites are numbered in the order in which the structure lists them. In such a compound of V, HSE06's gap may be too wide as well as too narrow, and the levels' depths err with it. The edges' error also passes into the formation energies of charged states, and of those with a shallow or localised carrier.", "The remaining notes are on the crystal's structure and ground state.", "A real form can lie above another if it is made at high pressure or temperature. DFT can also misrank two forms, as r²SCAN puts rutile above anatase, and hcp Co above bcc.", "In our tests on thirteen oxides of pentavalent V, the gap in r²SCAN was from 13% narrower than the measured one to 30% wider, and more often wider."], "caution": "Some of these results are doubtful; see the notes after them.", "structure": {"cell": {"a": 4.93, "b": 5.407, "c": 10.593, "alpha": 101.01, "beta": 102.38, "gamma": 98.56}, "sites": [["Mg", "2i", 0.012, 0.2896, 0.084], ["Mg", "2i", 0.0738, 0.2869, 0.5832], ["V", "2i", 0.3575, 0.2905, 0.8634], ["V", "2i", 0.4621, 0.1524, 0.3598], ["O", "2i", 0.1325, 0.4599, 0.7863], ["O", "2i", 0.1925, 0.0784, 0.933], ["O", "2i", 0.2095, 0.0543, 0.4379], ["O", "2i", 0.2642, 0.6147, 0.5402], ["O", "2i", 0.2929, 0.5813, 0.0449], ["O", "2i", 0.317, 0.2636, 0.2345], ["O", "2i", 0.3981, 0.1193, 0.7096]], "relaxed_in": "r²SCAN", "starting_structure": "a measured one from the Crystallography Open Database"}, "values": {"host_band_gap_eV": 4.32, "stable_charges": [2, 1, 0], "further_charges_may_be_stable": true, "transition_levels": [{"charges": "+2/+1", "above_valence_band_eV": 2.71, "below_conduction_band_eV": 1.61}, {"charges": "+1/0", "above_valence_band_eV": null, "below_conduction_band_eV": null}], "formation_energy_with_fermi_level_at_valence_band_top_eV": {"+2": -4.17, "+1": -1.46, "0": null}, "formation_energy_with_fermi_level_in_mid_gap_eV": 0.15, "growth_for_these_energies": {"favours_the_defect": "most", "chemical_potentials_from_elements_at_0_K_eV": {"O": -1.95}, "in_equilibrium_with": ["solid Mg₃V₂O₈ from the Materials Project", "solid V₉O₁₇"]}, "opposite_growth": {"chemical_potentials_from_elements_at_0_K_eV": {"O": -1.1}, "in_equilibrium_with": ["O₂ gas at 1000 K and 1 bar"], "adds_to_formation_energy_eV": 0.85}, "unpaired_electrons": {"+2": 0, "+1": 1}, "capture_of_a_carrier": {"charge_before": 1, "captures": "hole", "zero_phonon_line_eV": 2.71, "relaxation_energy_eV": 0.95, "mean_phonon_energy_meV": 87, "huang_rhys_factor": 10.9, "classical_barrier_to_nonradiative_capture_eV": 0.81, "emission_peak_if_radiative_eV": 1.76, "emission_width_at_300_K_eV": 0.7}}, "ground_state": {"method": "r²SCAN", "program": "our DFT code", "energy_above_hull_meV_per_atom": 9, "magnetic_order": "none"}, "notes_on_the_results": {"notes": ["Charges from +2 to 0 were calculated, in a supercell of 88 atoms whose images lie 10.5 Å apart. There, at one mean-value k-point, away from Γ, VASP relaxed 20 defect structures with PBEsol, and then, with r²SCAN, the best at each charge that the defect held. A relaxation stops, often at its first step in the second functional, once it is predicted to gain under 4 meV more in the first or 8 meV in the second, and that gain is counted. One that runs out of steps may have up to 50 meV left. The size correction (after Kumagai and Oba) uses a static permittivity of 7.6 to 18.7 by axis. Each of three sites of O had its own search through the charges. The numbers here are for the site O6, on which the defect costs least in r²SCAN, to within 0.1 eV, in mid-gap. Of the seven sites that O has, only three were calculated.", "Aligned by the mean electrostatic potential, HSE06's valence-band top lies 0.70 eV below r²SCAN's, and its conduction-band bottom 0.55 eV above r²SCAN's, whose gap is 3.07 eV with the supercell's settings. Unless it is said below, a deep level stays put while those edges move, so its depth changes by that edge's shift.", "With r²SCAN, VASP also relaxed the states that are stable or nearly so in a larger supercell, of 176 atoms whose images lie 13.2 Å apart, and corrected them likewise. That changed their energies by −0.01 eV at +2 and −0.05 eV at +1. The results include those changes, while the structures, the relaxation that follows a capture and any other state's energy are the first cell's. Counting from the valence-band top, the first cell alone gave (+2/+1) at 2.74 eV; (+1/0) not settled.", "The level (+1/0) isn't given: a further electron may well be held like the one before it, but this method can't show how deeply. It isn't known whether the defect can turn negative.", "At a charge of +2, its nearest V (at first 1.63 Å away) moves about 0.75 Å outwards, and its nearest Mg (at first 1.99 Å away) moves about 0.15 Å outwards. At a charge of +1, with one unpaired electron and 61% of the atoms' spin on one V, its nearest V (at first 1.63 Å away) moves about 0.65 Å outwards, and its nearest Mg (at first 1.99 Å away) moves about 0.15 Å outwards.", "At a charge of 0 it or the atoms near it can rearrange, but the best such structure that was found misses being stable by 0.44 eV where it comes nearest: its nearest V (at first 1.63 Å away) moves by under 0.05 Å on average, and its nearest Mg (at first 1.99 Å away) moves about 0.05 Å outwards.", "At a charge of +1 the defect can capture a hole from the valence-band top, which frees 2.71 eV. The atoms then move, by 1.8 amu^½ Å in mass-weighted distance, and give 0.95 eV to phonons, so the emission peaks at 1.76 eV. Of that relaxation, 0.38 eV is the correction for the cell's size, mostly for the ions' polarisation beyond it. The motion and its forces are only those within the cell. By the forces that set off that motion, the phonons' mean energy is 87 meV, and so the Huang–Rhys factor is 11. That makes the band 0.68 eV wide at half its height in the cold, and 0.70 eV at 300 K. The two states' parabolas cross 0.81 eV up, which is the classical barrier to capture without light. Any error in HSE06's gap passes into these energies. Stiff modes rule the phonons' mean energy, so the Huang–Rhys factor is a lower bound. The hole is taken from its band's edge, though by this method it first traps itself in this crystal, by 0.74 eV, which would lower the zero-phonon line by as much. In our tests in GaN, this method's emission peaks were 0.15 to 0.9 eV too low.", "The levels on the other sites are only for information, and are from r²SCAN's energies in the first supercell, counted from HSE06's valence-band top. On O1 it costs 0.43 eV more in mid-gap, and has (+2/+1) at 2.45 eV; (+1/0) at 3.96 eV. On O5 it costs 0.92 eV more in mid-gap, and has (+2/+1) at 2.54 eV; (+1/0) at 3.72 eV. Another site is within 0.1 eV of the cheapest somewhere in the gap, and its deepest level may differ from the reported site's by over 0.25 eV, so the real crystal may have both sites' levels.", "These further numbers aren't settled. By r²SCAN's own states, at +2, +1 and 0, (+1/0) lies 0.22 eV inside the conduction band.", "These numbers aren't settled, and are only for information. With the Fermi level at the valence-band top, the formation energy came out at 2.64 eV or less at a charge of 0. A bound isn't a run's energy, but that of the next charge with a weakly bound carrier added.", "O₂ is taken as no richer than at 1000 K and 1 bar, and all else is at 0 K. With the Fermi level less than 2.08 eV above the valence-band top its energy is below zero, so it would form until it had pushed the Fermi level back.", "The remaining notes are on the crystal's structure and ground state.", "The crystal lies 9 meV per atom above another structure of this formula, a measured one (COD 9009746) in space group P2_1/c."]}, "run_times": {"this_property": ["Our DFT code, r²SCAN single point (22 atoms, 40 k-points): 23 s on 4 vCPUs (Intel Xeon).", "Our DFT code, HSE06 single point with band energies (22 atoms, 24 k-points, bands at 5 k-points): 97 s on 16 vCPUs (AMD EPYC).", "Our DFT code, r²SCAN single point with band energies (22 atoms, 84 k-points, bands at 4 k-points): 7 s on 16 vCPUs (AMD EPYC).", "Our DFT code, r²SCAN DFPT Γ-point phonons, permittivity and Born charges with their ground state (22 atoms, 40 k-points, further k-points of its own for the field's response): 5 s on one H100 GPU.", "pydefect, finite-size charge corrections, 22 runs: 2 to 4 s each on 4 vCPUs (AMD EPYC), summing to 59 s.", "Its runs, timed or not, include those on the perfect crystal, and any on an element, but not those behind its hull of competing phases."]}}